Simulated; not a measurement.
{"formula": "AgW3O9F", "space_group": "Cc", "property": "electric field gradients and quadrupole couplings", "method": {"name": "r²SCAN", "program": "dft", "known_error": "In our tests on 74 crystals, 83 quadrupole couplings of various elements lay typically 10% from the measured ones, and within 25% four times in five, though small ones can be far off."}, "notes": ["The gradients are for atoms at rest. Vzz is the tensor's principal value of largest size. A coupling is the size of eQVzz/h, for the isotope's tabulated quadrupole moment Q (Stone, IAEA, INDC(NDS)-0833, 2021). A site's number counts its element's sites in the structure's order.", "Spin–orbit coupling is left out, which can move the gradients at and beside W. In our tests it moved some heavy elements' by next to nothing, and Bi's in Bi₂Se₃ by over half.", "We haven't compared a gradient at W1, W2 and W3 with measurement, so the known error doesn't cover it.", "The remaining notes are on the crystal's structure and ground state.", "r²SCAN puts Cu's and Ag's filled d levels too high, so such a compound's gap is typically 0.8 to 1.5 eV too narrow, and can close.", "With spin–orbit coupling a gap in r²SCAN is usually too narrow, so it needn't be nearer the real one than the gap without."], "caution": "Some of these results are doubtful; see the notes after them.", "values": {"sites": {"Ag": {"Vzz_1e21_V_per_m2": -9.03, "asymmetry": 0.06}, "W1": {"Vzz_1e21_V_per_m2": 16.7, "asymmetry": 0.87}, "W2": {"Vzz_1e21_V_per_m2": -11.3, "asymmetry": 0.52}, "W3": {"Vzz_1e21_V_per_m2": -13.2, "asymmetry": 0.85}, "O1": {"Vzz_1e21_V_per_m2": -4.5, "asymmetry": 0.73, "Vzz_axis": "at 82° to its shortest bond (to W)", "isotope": "17O", "quadrupole_coupling_size_MHz": 2.79, "highest_NQR_line_MHz": 0.771}, "O2": {"Vzz_1e21_V_per_m2": -4.27, "asymmetry": 0.83, "Vzz_axis": "at 80° to its shortest bond (to W)", "isotope": "17O", "quadrupole_coupling_size_MHz": 2.64, "highest_NQR_line_MHz": 0.719}, "O3": {"Vzz_1e21_V_per_m2": 1.71, "asymmetry": 0.38, "Vzz_axis": "at 21° to its shortest bond (to W)", "isotope": "17O", "quadrupole_coupling_size_MHz": 1.06, "highest_NQR_line_MHz": 0.308}, "O4": {"Vzz_1e21_V_per_m2": -1.66, "asymmetry": 0.1, "Vzz_axis": "at 53° to its shortest bond (to W)", "isotope": "17O", "quadrupole_coupling_size_MHz": 1.03, "highest_NQR_line_MHz": 0.308}, "O5": {"Vzz_1e21_V_per_m2": 4.02, "asymmetry": 0.99, "isotope": "17O", "quadrupole_coupling_size_MHz": 2.49, "highest_NQR_line_MHz": 0.66}, "O6": {"Vzz_1e21_V_per_m2": 4.82, "asymmetry": 0.81, "Vzz_axis": "at 23° to its shortest bond (to W)", "isotope": "17O", "quadrupole_coupling_size_MHz": 2.98, "highest_NQR_line_MHz": 0.815}, "O7": {"Vzz_1e21_V_per_m2": -4.1, "asymmetry": 0.73, "Vzz_axis": "at 79° to its shortest bond (to W)", "isotope": "17O", "quadrupole_coupling_size_MHz": 2.54, "highest_NQR_line_MHz": 0.702}, "O8": {"Vzz_1e21_V_per_m2": -4.64, "asymmetry": 0.9, "Vzz_axis": "at 79° to its shortest bond (to W)", "isotope": "17O", "quadrupole_coupling_size_MHz": 2.87, "highest_NQR_line_MHz": 0.771}, "O9": {"Vzz_1e21_V_per_m2": 1.72, "asymmetry": 0.81, "Vzz_axis": "towards a neighbouring W", "isotope": "17O", "quadrupole_coupling_size_MHz": 1.06, "highest_NQR_line_MHz": 0.29}, "F": {"Vzz_1e21_V_per_m2": 11.1, "asymmetry": 0.01}}}, "structure": {"cell": {"a": 7.431, "b": 12.732, "c": 8.757, "beta": 114.9}, "sites": [["Ag", "4a", 0, 0.1276, 0], ["W", "4a", -0.0014, 0.3717, 0.4805], ["W", "4a", 0.2426, 0.3797, 0.9789], ["W", "4a", 0.2476, 0.1246, 0.4821], ["O", "4a", 0.0186, 0.0859, 0.4951], ["O", "4a", 0.0284, 0.3377, 0.0135], ["O", "4a", 0.141, 0.3752, 0.7563], ["O", "4a", 0.1664, 0.1273, 0.2669], ["O", "4a", 0.2036, 0.4791, 0.5042], ["O", "4a", 0.2046, 0.269, 0.5126], ["O", "4a", 0.3412, 0.2324, 1.0019], ["O", "4a", 0.3505, 0.0178, 0.0125], ["O", "4a", 0.3969, 0.1248, 0.7598], ["F", "4a", 0.4037, 0.3759, 0.2272]], "relaxed_in": "r²SCAN", "starting_structure": "a guess, made by putting other elements into another crystal's structure, and relaxing or resizing it with learned potentials"}, "ground_state": {"method": "r²SCAN", "program": "dft", "energy_above_hull_meV_per_atom": 8, "magnetic_order": "none"}, "notes_on_the_results": {"notes": ["By Löwdin's projections, O1's p orbital along the axis of Vzz holds 1.70 electrons, and the two across it 1.60 each on average; O6's p orbital along the axis of Vzz holds 1.56 electrons, and the two across it 1.68 each on average; O8's p orbital along the axis of Vzz holds 1.71 electrons, and the two across it 1.60 each on average. These counts move charge from anions to cations, so they compare only between sites with like neighbours, and to about 0.03 electron. In our tests an imbalance of under 0.2 electron followed the gradient poorly.", "Where the asymmetry is near 1, Vzz's sign and axis say little."]}, "run_times": {"this_property": ["r²SCAN single point with electric field gradients (28 atoms, 5×5×5 k-mesh): 30 s on 16 vCPUs (AMD EPYC).", "r²SCAN single point (28 atoms, 5×5×5 k-mesh): 33 s on 16 vCPUs (AMD EPYC).", "Together these used 17 vCPU-minutes."]}}